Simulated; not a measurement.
{"material": "P4₂/n Nb₃Si(100) on P4/nmm ZrS(001)", "family": "joints between two conductors", "design": {"substrate": "ZrS", "film": "Nb3Si", "fit": 1}, "method": "One abrupt interface between two stoichiometric slabs in vacuum, at 0 K, with the film strained to the substrate. Indices are on the axes of each space group's standard setting. Each crystal was relaxed beforehand in r²SCAN+rVV10 in VASP. The learned potential PET-MAD ranked its faces and endings, and with D3 chose the arrangement, and but for magnetic metals and some other magnets set the film's thinning and inner displacements and each slab's far face, which DFT holds as they are. r²SCAN+rVV10 in our DFT code (PAW, 480 eV, dipole correction) relaxed up to 6 Å on each side of the interface, and the same atoms of each slab alone, for up to three pairs of endings. The values are those of the pair with the highest work of separation less the cost of its two cuts, which is the potential's less what the bare slabs gain in DFT.", "check_against_measurements": {"summary": "The works were compared with published values for 30 pairs. The 6 pairs of solid elements, whose values rest on estimated surface energies, were 0.27 J/m² off (root mean square), but the 24 of a metal on a carbide, nitride or boride, mostly measured as liquid drops and then raised by 28% (the median by which the solid metals' calculated surface energies exceed their liquids' measured surface tensions), were 1.3 J/m² too high on average, and their differences hardly beat predicting none (1.15 against 1.26 J/m²). The work functions of 41 faces, nearly all of elements, were 0.31 eV off, and 0.11 eV too low on average. Works between other compounds, and the distance, are unchecked. About a fifth of the library was added after this comparison: most of its magnets, ordered alloys and semimetals, every crystal of over 24 atoms, and those with Pr, Nd or a noble gas.", "properties": {"work of separation": {"bar": "missed, with an error in a change of 1.18 J/m², against a bar of 0.45 and 1.44 for predicting no change", "least_change_taken_as_resolved": "1.45 J/m²"}, "contact potential": {"bar": "missed, with an error in a change of 0.41 eV, against a bar of 0.30 and 0.82 for predicting no change", "least_change_taken_as_resolved": "0.45 eV"}}}, "warnings": ["Only those faces of Nb₃Si that have small cells were tried, so it may have one of lower energy.", "Nothing tests whether the two crystals would react, or whether this interface could be grown. Other faces, endings or oxygen contents can give very different values."], "caution": "Some of these results are doubtful; see the notes after them.", "substrate": {"formula": "ZrS", "space_group": "P4/nmm", "lattice_lengths_A": [3.592, 3.592, 5.526], "face": "(001)", "cells_in_the_ending": 1, "outer_planes_before_relaxing": "S, Zr at 0.6 Å, Zr at 2.7 Å", "bare_work_function_eV": 3.36}, "film": {"formula": "Nb3Si", "space_group": "P4_2/n", "lattice_lengths_A": [10.206, 10.206, 5.192], "face": "(100)", "cells_in_the_ending": 1, "outer_planes_before_relaxing": "Nb₂, NbSi at 0.8 Å, NbSi at 1.2 Å, Nb₂ at 1.9 Å", "note": "The lattice lengths are the unstrained crystal's, and the bare levels the strained film's.", "bare_work_function_eV": 3.67}, "fit": "1 cell of Nb₃Si(100) on 4 of ZrS(001), with [001] along [110], in 51.6 Å² and 96 atoms; the film is strained by −0.5% and −2.2% in the plane and +1.4% along its normal", "values": {"work_of_separation_J_per_m2": 2.13, "shortest_distance_across_A": 2.46, "contact_potential_eV": 0.31}, "standard_errors": {}, "definitions": {"work_of_separation_J_per_m2": "The energy to part the interface into two relaxed slabs, with the film still strained.", "shortest_distance_across_A": "The shortest distance between an atom of the substrate and one of the film.", "contact_potential_eV": "The film's work function less the substrate's, on the bare faces that join."}, "search": ["the learned potential PET-MAD, with D3's dispersion, relaxed 30 placings of 3 pairs of endings, and has a work of separation of 2.22 J/m² for this one", "ZrS ends, before relaxing and in one cell of its face, in S, Zr at 0.6 Å, Zr at 2.7 Å", "Nb₃Si ends, before relaxing and in one cell of its face, in Nb₂, NbSi at 0.8 Å, NbSi at 1.2 Å, Nb₂ at 1.9 Å"], "other_endings": ["in the same DFT with Nb₃Si ending in Nb, Nb₂Si at 0.6 Å, Nb₂Si at 1.5 Å, Nb at 2.1 Å, which ranks 0.29 J/m² behind: contact potential +0.44 eV and work of separation 1.85 J/m² (its joined cell's furthest atom, of S, moved 0.54 Å)", "in the same DFT with Nb₃Si ending in NbSi, Nb at 0.6 Å, Nb₂ at 1.2 Å, NbSi at 1.9 Å, which ranks 0.42 J/m² behind: contact potential +0.98 eV and work of separation 1.75 J/m² (its joined cell's furthest atom, of Si, moved 0.59 Å)"], "bonding": "shortest distance across 2.46 Å (Nb–S, the film's atom first); contacts within 1.17 times their covalent radii and 0.7 Å of both atoms' shortest: Nb–S 9.7 per nm² at 2.46–2.78 Å, Si–Zr 3.9 per nm² at 2.75–2.88 Å, Nb–Zr 17.4 per nm² at 3.06–3.36 Å", "structure": {"cell_A": [[3.592, 3.592, 0.0], [-7.184, 7.184, 0.0], [0.0, 0.0, 44.8]], "symbols": "S Zr Zr S S Zr Zr S S Zr Zr S S Zr Zr S S Zr Zr S S Zr Zr S S Zr Zr S S Zr Zr S S Zr Zr S S Zr Zr S S Zr Zr S S Zr Zr S Nb Nb Si Nb Nb Si Nb Nb Nb Nb Si Nb Nb Si Nb Nb Nb Nb Si Nb Nb Si Nb Nb Nb Nb Si Nb Nb Si Nb Nb Nb Nb Si Nb Nb Si Nb Nb Nb Nb Si Nb Nb Si Nb Nb", "substrate_atoms": 48, "positions_from_the_learned_potential_A": [[-1.8, 3.58, 6.89], [-3.6, 5.38, 7.61], [-1.8, 3.58, 9.56], [-3.59, 5.38, 10.27], [-1.8, 3.59, 12.59], [-3.59, 5.39, 13.21], [-1.8, 3.59, 15.27], [-3.59, 5.39, 15.9], [-1.81, 3.61, 18.11], [-3.61, 5.38, 18.73], [-1.77, 3.59, 20.74], [-3.61, 5.34, 21.29], [-1.8, 7.17, 6.89], [-3.6, 8.97, 7.61], [-1.8, 7.17, 9.56], [-3.59, 8.97, 10.27], [-1.8, 7.18, 12.59], [-3.59, 8.98, 13.21], [-1.8, 7.18, 15.27], [-3.59, 8.98, 15.9], [-1.84, 7.2, 18.23], [-3.59, 8.98, 19.01], [-1.9, 7.21, 20.91], [-3.61, 8.97, 21.82], [-5.39, 7.17, 6.89], [-0.01, 1.79, 7.61], [-5.39, 7.17, 9.56], [0.0, 1.79, 10.27], [-5.39, 7.18, 12.59], [0.0, 1.8, 13.21], [-5.39, 7.18, 15.27], [0.0, 1.8, 15.9], [-5.39, 7.19, 18.19], [0.01, 1.84, 18.65], [-5.35, 7.12, 22.39], [0.06, 1.81, 21.19], [1.79, 3.58, 6.89], [-0.01, 5.38, 7.61], [1.8, 3.58, 9.56], [0.0, 5.38, 10.27], [1.8, 3.59, 12.59], [0.0, 5.39, 13.21], [1.8, 3.59, 15.27], [0.0, 5.39, 15.9], [1.84, 3.59, 18.22], [0.0, 5.4, 18.74], [1.88, 3.61, 20.89], [0.0, 5.42, 21.34], [-1.78, 3.64, 37.91], [-0.85, 0.88, 37.19], [0.09, 5.36, 37.6], [-2.82, 6.46, 37.14], [-4.07, 4.16, 36.53], [-3.81, 9.07, 36.78], [0.58, 3.02, 36.38], [-5.51, 7.21, 36.0], [-1.45, 5.15, 35.34], [-2.07, 2.12, 35.28], [-3.86, 5.83, 34.64], [-2.54, 8.04, 34.61], [2.54, 2.81, 34.37], [0.29, 1.48, 34.29], [-3.36, 3.49, 33.55], [-0.23, 3.92, 33.44], [-5.42, 7.03, 32.97], [-2.43, 6.06, 32.48], [-3.55, 8.7, 32.31], [-1.31, 1.34, 32.24], [1.22, 2.23, 31.48], [-0.13, 5.65, 31.41], [-1.25, 8.29, 31.24], [-1.88, 3.76, 30.78], [-3.45, 10.37, 30.26], [-3.95, 7.28, 30.16], [-0.45, 2.02, 29.54], [0.92, 4.29, 29.4], [-1.16, 6.34, 29.14], [-3.42, 4.96, 29.0], [-5.3, 8.65, 28.38], [-2.24, 9.16, 28.31], [-1.71, 3.53, 27.78], [2.89, 4.16, 27.27], [0.16, 5.28, 27.17], [-3.19, 6.61, 27.05], [-0.58, 7.69, 26.32], [-3.84, 9.02, 26.22], [0.64, 2.96, 26.19], [-5.55, 7.15, 25.61], [-1.5, 5.12, 25.14], [-2.04, 2.09, 25.05], [-3.87, 5.76, 24.35], [-2.58, 7.98, 24.1], [2.49, 2.78, 23.98], [0.23, 1.42, 24.08], [0.06, 6.98, 23.3], [-0.1, 3.88, 23.29]], "relaxed_positions_A": [[-1.8, 3.58, 6.89], [-3.6, 5.38, 7.61], [-1.8, 3.58, 9.56], [-3.59, 5.38, 10.27], [-1.8, 3.59, 12.59], [-3.59, 5.39, 13.21], [-1.8, 3.59, 15.27], [-3.59, 5.39, 15.9], [-1.87, 3.66, 18.21], [-3.7, 5.4, 18.82], [-1.6, 3.3, 20.87], [-3.43, 5.27, 21.33], [-1.8, 7.17, 6.89], [-3.6, 8.97, 7.61], [-1.8, 7.17, 9.56], [-3.59, 8.97, 10.27], [-1.8, 7.18, 12.59], [-3.59, 8.98, 13.21], [-1.8, 7.18, 15.27], [-3.59, 8.98, 15.9], [-1.84, 7.16, 18.26], [-3.57, 8.96, 18.96], [-1.88, 7.31, 20.93], [-3.65, 9.0, 21.77], [-5.39, 7.17, 6.89], [-0.01, 1.79, 7.61], [-5.39, 7.17, 9.56], [0.0, 1.79, 10.27], [-5.39, 7.18, 12.59], [0.0, 1.8, 13.21], [-5.39, 7.18, 15.27], [0.0, 1.8, 15.9], [-5.41, 7.2, 18.12], [-0.07, 1.86, 18.57], [-5.21, 6.99, 22.39], [0.19, 1.42, 21.01], [1.79, 3.58, 6.89], [-0.01, 5.38, 7.61], [1.8, 3.58, 9.56], [0.0, 5.38, 10.27], [1.8, 3.59, 12.59], [0.0, 5.39, 13.21], [1.8, 3.59, 15.27], [0.0, 5.39, 15.9], [1.81, 3.56, 18.18], [0.0, 5.38, 18.78], [1.68, 3.53, 20.86], [-0.06, 5.43, 21.37], [-1.75, 3.69, 37.96], [-0.82, 0.93, 37.24], [0.12, 5.42, 37.64], [-2.79, 6.51, 37.19], [-4.04, 4.21, 36.58], [-3.78, 9.12, 36.83], [0.61, 3.07, 36.43], [-5.49, 7.26, 36.05], [-1.43, 5.2, 35.39], [-2.04, 2.18, 35.33], [-3.83, 5.88, 34.69], [-2.51, 8.1, 34.65], [2.57, 2.86, 34.42], [0.32, 1.53, 34.34], [-3.33, 3.54, 33.6], [-0.2, 3.97, 33.49], [-5.39, 7.08, 33.01], [-2.4, 6.11, 32.53], [-3.52, 8.76, 32.36], [-1.28, 1.39, 32.29], [1.25, 2.28, 31.52], [-0.1, 5.7, 31.45], [-1.22, 8.34, 31.29], [-1.85, 3.81, 30.82], [-3.42, 10.42, 30.31], [-3.92, 7.33, 30.2], [-0.42, 2.07, 29.59], [0.95, 4.34, 29.45], [-1.13, 6.39, 29.19], [-3.39, 5.02, 29.05], [-5.28, 8.72, 28.42], [-2.22, 9.22, 28.34], [-1.62, 3.64, 27.83], [2.93, 4.22, 27.32], [0.31, 5.36, 27.2], [-3.2, 6.7, 27.12], [-0.54, 7.75, 26.38], [-3.84, 9.09, 26.24], [0.71, 3.03, 26.19], [-5.56, 7.24, 25.64], [-1.41, 5.23, 25.23], [-1.94, 2.24, 25.03], [-3.81, 5.84, 24.45], [-2.56, 8.07, 24.14], [2.57, 2.85, 23.95], [0.32, 1.53, 23.99], [0.03, 7.1, 23.32], [0.02, 4.09, 23.43]], "largest_force_eV_per_A": 0.069}, "notes_on_the_results": {"warnings": ["The joined cell has rearranged, moving an atom of Zr in ZrS by 1.6 Å, and another search could end elsewhere."]}, "run_times": ["structure search with the learned potential PET-MAD and D3 (96 atoms): 191 s on 16 vCPUs (AMD EPYC).", "r²SCAN+rVV10 relaxation of a slab in our DFT code, 7 runs (48 to 96 atoms): 48 to 1,042 s each on 16 vCPUs (AMD EPYC, Intel Xeon).", "r²SCAN+rVV10 single point of a slab in our DFT code, 7 runs (48 to 96 atoms): 19 to 167 s each on 16 vCPUs (AMD EPYC, Intel Xeon)."]}